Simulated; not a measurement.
{"formula": "AlSb", "space_group": "F-43m", "property": "relaxed structure and ground state", "method": {"name": "revPBE", "program": "dft", "in_general": "The crystal is relaxed with density functional theory in a plane-wave PAW code, using revPBE, a GGA functional, with spin. DFT starts from a learned potential's guess (PET-MAD or PET-OMat) where that lies near the starting structure, and from the starting structure too where the guess goes far. A few collinear magnetic orders are tried wherever a moment survives, and the relaxation keeps the starting symmetry unless such an order lowers it. All this is at 0 K, for perfectly ordered crystals, without zero-point energy, spin–orbit coupling, a Hubbard U or long-range dispersion forces."}, "structure": {"cell": {"a": 6.263}, "sites": [["Al", "4a", 0, 0, 0], ["Sb", "4c", 0.25, 0.25, 0.25]], "relaxed_in": "revPBE", "starting_structure": "a measured one from the Crystallography Open Database", "before_relaxation": {"space_group": "F-43m", "cell": {"a": 6.126}, "sites": [["Al", "4a", 0, 0, 0], ["Sb", "4c", 0.25, 0.25, 0.25]]}}, "values": {"volume_Å3_per_atom": 30.71, "density_g_per_cm3": 4.02, "formation_energy_eV_per_atom": -0.188, "band_gap_eV": 1.22, "least_direct_gap_eV": 1.22, "magnetic_order": "none"}, "measured": ["Measured at an unlisted temperature: a = 6.135 Å (Wyckoff, Crystal Structures, volume 1, 1963; COD 9008832). The relaxed volume is 6.4% larger.", "The calculation began from the structure of COD 1010152 (Owen and Preston, Proceedings of the Physical Society of London, 1923, doi:10.1088/1478-7814/36/1/339)."], "notes_on_the_results": {"notes": ["Relaxed AlSb: space group F-43m, 2 atoms in the primitive cell, 30.71 Å³ per atom, 4.02 g/cm³", "Neighbours: Al has 4 Sb at 2.71 Å [tetrahedron]. Sb has 4 Al at 2.71 Å [tetrahedron].", "Formation energy: −0.188 eV per atom, from fcc Al (space group Fm-3m) and rhombohedral Sb (space group R-3m).", "Magnetism: no moments survive from a start with parallel spins.", "Band gap (revPBE): 1.22 eV, direct, at Γ."]}, "run_times": {"this_calculation": ["revPBE single point, 2 runs (2 atoms): 1 s (9×9×9 k-mesh) and 2 s (6×6×6 k-mesh, spin-polarised) on 4 vCPUs (Intel Xeon).", "revPBE relaxation (2 atoms, 6×6×6 k-mesh, 5 steps): 3 s on 4 vCPUs (Intel Xeon).", "revPBE single point with band energies, 2 runs (2 atoms, 5×5×5 k-mesh): 1 s (bands at 45 k-points) and 1 s (bands at 16 k-points) on 4 vCPUs (Intel Xeon).", "Together these used 32 vCPU-seconds."]}}